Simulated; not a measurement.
{"material": "amorphous SiO₂/largely crystalline HfO₂ with an oxide layer of Ac, at 3.6×10¹⁴ cations/cm²", "family": "thinner and thicker dipole layers between amorphous silica and largely crystalline hafnia", "design": {"dopant": "Ac", "codopant": null, "share": 50, "cations": 4}, "added_cations_1e14_per_cm2": {"Ac": 3.63}, "method": "Learned potentials made this structure. NEP89 quenched the two films, and PET-MAD relaxed them, and then, with every mass set to 25 u, melted the middle of the stack at 5000 K, held it at 3200 K for 4.5 ps, cooled it to 1400 K in 9 ps and then to 100 K, and relaxed it. r²SCAN at 500 eV (PAW, Γ point, dipole correction) then relaxed it for up to 12 steps, towards 0.12 eV/Å. Atoms tagged 0 stayed where the potentials put them, and those tagged 2 moved as one body. The undoped stacks' and crystalline oxides' values were calculated beforehand in the DFT code, with the same PAW files. A threshold shift is the vacuum step of a blank, which is the same stack with a layer of HfO₂, less this stack's. The blank's layer has as many cations as this one. What HSE06 adds to the blank is taken from a blank with eight. No cell was tested for whether bonds still join the silica to the hafnia.", "check_against_measurements": "At this dose the method failed its check. With La, Al and Y, mean shifts from the blank were 0.165 V off, where predicting no shift gives 0.166, though the three came out in the measured order. From the stack with no layer, which wasn't the check's zero, they were 0.05 V off. The measured values were interpolated or scaled from other doses, and the other elements and quantities are unchecked at this one. No measured shift was compared for Ac.", "limits": "There is no silicon channel, gate metal or fixed charge, and the layer was put at the interface by hand. The potentials have no explicit long-range electrostatics. PET-MAD's energies favour large dipoles more than r²SCAN's do, so it probably exaggerates differences between layers. The slab's free faces can set its gap. The melt's height is fixed by an assumed volume for each oxide, which the added thickness mostly repeats.", "note": "This is one small glass. Its step scatters from glass to glass by 0.6 to 1.2 V, depending on the layer, so only the mean of many is a prediction. A state's shares are as the DFT code divides it among the atoms, and another division would give other shares.", "zero_of_the_shifts": "The blank only adds HfO₂ to HfO₂, which should shift nothing, yet its vacuum step lies 0.21 ± 0.05 V from that of the stack with no layer, for an unknown cause. So the zero of these shifts is unsure by about that much, and those from the blank were mostly more negative than the measured ones.", "threshold_shift_of_all_cells_V": {"mean": -0.321, "standard_error": 0.074, "cells": 128, "mean_from_the_stack_with_no_layer": -0.108}, "r2SCAN": {"vacuum_step_hafnia_less_silica_eV": -0.652, "slab_gap_eV": 4.146, "highest_filled_state_shares": {"O": 0.95, "Si": 0.0, "Hf": 0.04, "Ac": 0.01}, "lowest_empty_state_shares": {"O": 0.42, "Si": 0.0, "Hf": 0.58, "Ac": 0.0}, "threshold_shift_V": 0.139, "largest_force_left_eV_per_angstrom": 0.097, "dopants": {"Ac": {"effective_coordination_number": 5.75, "oxygen_bond_angstrom": 2.558, "share_of_its_oxygens_on_Si": 0.38, "share_of_its_oxygens_on_Hf": 0.79}}, "Si_O_Si_bridges": 42, "oxygens_on_one_Si": 11, "O_O_bonds": 0}, "structure_from_the_learned_potentials": {"cell_angstrom": [10.5, 10.5, 28.0], "elements": "O O O Si O O Si O O Si Si Si O O Si Si O Si O Si O Si Si Si O O Si O Si O O O Si Si O O Si O O Si O O Si O O O O O O O O O O Si O Si Si O O Si O O O O O O O O Si O O O O Hf Hf O O O O O O O O Hf Hf O O Hf O O O Hf O O O O Hf Hf O O O O Hf O Hf O O O Hf O Hf Hf O O O O O Hf Hf Hf O O O Hf Hf O O Hf O Hf O O O Hf O Hf O O O O Hf O Hf O Ac O O O Ac O Ac O Ac O", "tags": "0110111100111100010000100000110111010111101111010000110011100111100010102121122122212112121111111122221112222122121112211221221112222211211222111111111111", "positions_angstrom": [[9.99, 1.163, 5.264], [6.581, 1.285, 10.648], [7.817, 8.303, 13.788], [6.334, 0.602, 7.054], [10.157, 8.303, 9.252], [10.174, 7.352, 14.479], [1.476, 4.13, 11.346], [0.747, 10.091, 10.801], [8.33, 4.993, 7.757], [7.31, 4.896, 9.021], [1.236, 2.717, 8.674], [3.561, 7.786, 9.058], [6.327, 9.007, 10.455], [1.976, 5.672, 11.02], [10.016, 8.405, 7.645], [2.273, 7.023, 6.874], [2.165, 5.665, 5.976], [9.447, 8.38, 13.506], [5.89, 4.426, 8.34], [10.462, 2.546, 6.053], [2.137, 4.033, 8.046], [7.879, 7.685, 5.831], [4.181, 3.845, 12.588], [8.198, 4.75, 6.14], [9.816, 9.944, 7.144], [5.176, 10.099, 6.502], [4.969, 8.501, 6.724], [7.59, 0.715, 6.036], [6.968, 2.75, 11.338], [6.925, 6.395, 9.658], [8.616, 7.689, 7.268], [5.517, 3.422, 11.808], [0.077, 4.071, 14.12], [9.918, 9.153, 10.608], [2.608, 6.528, 8.399], [0.779, 3.389, 10.087], [9.007, 10.452, 5.819], [2.828, 3.336, 11.821], [4.095, 3.551, 14.164], [7.112, 10.396, 10.02], [3.101, 0.296, 11.369], [3.49, 7.952, 6.28], [6.101, 7.416, 10.597], [9.715, 8.155, 11.876], [8.648, 10.148, 10.464], [2.778, 3.112, 16.532], [8.546, 9.016, 5.067], [0.385, 4.128, 12.533], [6.987, 0.029, 8.419], [0.841, 7.789, 6.923], [8.214, 6.169, 5.297], [1.482, 3.083, 5.693], [4.23, 0.702, 14.918], [6.425, 7.442, 13.676], [6.249, 7.796, 5.986], [5.566, 3.624, 6.941], [3.111, 6.578, 11.752], [6.3, 7.008, 12.111], [1.991, 1.291, 9.06], [2.477, 4.132, 6.461], [10.492, 2.224, 7.636], [7.938, 2.472, 12.551], [2.702, 9.132, 9.295], [2.63, 7.839, 12.538], [4.272, 7.135, 10.461], [5.664, 2.043, 7.254], [4.088, 3.887, 6.313], [4.992, 8.235, 8.313], [2.204, 0.025, 10.099], [6.736, 4.058, 5.893], [3.986, 5.524, 12.635], [9.41, 3.754, 5.71], [3.698, 0.417, 20.919], [5.5, 0.015, 18.612], [2.286, 5.674, 21.404], [1.012, 0.565, 16.483], [3.663, 10.272, 17.531], [8.906, 2.175, 22.884], [8.908, 9.171, 22.885], [5.032, 5.674, 18.893], [1.17, 0.424, 21.119], [6.422, 3.925, 21.119], [0.849, 9.175, 22.931], [7.198, 4.602, 15.466], [10.202, 0.423, 22.511], [10.423, 2.236, 18.633], [1.1, 5.087, 14.903], [2.287, 9.174, 21.404], [5.108, 8.686, 19.184], [8.907, 5.675, 22.886], [10.346, 4.235, 17.031], [9.144, 3.975, 18.719], [7.713, 2.307, 19.31], [6.553, 2.679, 15.13], [7.677, 3.904, 17.328], [4.29, 7.478, 16.875], [3.766, 7.194, 18.842], [4.633, 2.414, 15.902], [8.95, 7.418, 20.926], [3.656, 9.172, 22.877], [8.95, 0.419, 20.928], [0.848, 2.175, 22.932], [1.775, 9.46, 17.238], [5.208, 2.088, 17.966], [10.127, 6.145, 16.15], [6.422, 0.426, 21.118], [3.697, 3.921, 20.921], [1.169, 3.924, 21.116], [4.95, 7.424, 22.506], [9.654, 6.132, 18.408], [7.538, 9.175, 21.412], [2.285, 2.175, 21.403], [8.693, 0.922, 16.824], [6.096, 2.174, 22.932], [2.078, 6.041, 19.274], [2.556, 8.936, 15.424], [9.985, 9.896, 13.753], [4.949, 0.423, 22.504], [10.202, 3.923, 22.51], [9.104, 0.528, 18.643], [5.235, 8.398, 14.174], [1.172, 7.423, 21.118], [6.423, 7.425, 21.12], [6.017, 3.936, 18.555], [4.95, 3.924, 22.505], [6.097, 5.674, 22.933], [7.503, 5.285, 19.356], [4.545, 9.399, 15.788], [0.211, 2.544, 14.72], [7.537, 2.175, 21.41], [3.655, 2.172, 22.874], [3.657, 5.675, 22.876], [0.85, 5.673, 22.93], [10.202, 7.423, 22.51], [2.225, 8.739, 19.18], [0.473, 7.414, 19.073], [3.699, 7.42, 20.919], [6.184, 9.82, 16.888], [7.53, 9.678, 19.18], [8.947, 3.922, 20.928], [7.537, 5.675, 21.412], [6.096, 9.176, 22.932], [0.915, 2.524, 16.724], [10.298, 9.315, 18.478], [8.39, 1.157, 14.528], [6.181, 6.028, 14.444], [1.046, 7.399, 17.065], [8.128, 6.384, 16.255], [2.044, 10.083, 13.371], [9.08, 4.566, 14.567], [7.113, 7.427, 18.16], [5.308, 4.457, 16.586], [3.487, 5.75, 15.373], [7.605, 3.818, 10.205]]}, "structure_after_r2SCAN": {"cell_angstrom": [10.5, 10.5, 28.0], "elements": "O O O Si O O Si O O Si Si Si O O Si Si O Si O Si O Si Si Si O O Si O Si O O O Si Si O O Si O O Si O O Si O O O O O O O O O O Si O Si Si O O Si O O O O O O O O Si O O O O Hf Hf O O O O O O O O Hf Hf O O Hf O O O Hf O O O O Hf Hf O O O O Hf O Hf O O O Hf O Hf Hf O O O O O Hf Hf Hf O O O Hf Hf O O Hf O Hf O O O Hf O Hf O O O O Hf O Hf O Ac O O O Ac O Ac O Ac O", "tags": "0110111100111100010000100000110111010111101111010000110011100111100010102121122122212112121111111122221112222122121112211221221112222211211222111111111111", "positions_angstrom": [[9.99, 1.163, 5.264], [6.644, 1.298, 10.624], [8.084, 8.298, 13.736], [6.334, 0.602, 7.054], [10.196, 8.298, 9.233], [10.478, 7.401, 14.421], [1.661, 4.122, 11.307], [0.785, 10.172, 10.705], [8.33, 4.993, 7.757], [7.31, 4.896, 9.021], [1.276, 2.688, 8.659], [3.576, 7.776, 9.062], [6.339, 9.03, 10.434], [2.133, 5.669, 10.983], [10.016, 8.405, 7.645], [2.273, 7.023, 6.874], [2.165, 5.665, 5.976], [9.708, 8.405, 13.456], [5.89, 4.426, 8.34], [10.462, 2.546, 6.053], [2.137, 4.033, 8.046], [7.879, 7.685, 5.831], [4.371, 3.881, 12.567], [8.198, 4.75, 6.14], [9.816, 9.944, 7.144], [5.176, 10.099, 6.502], [4.969, 8.501, 6.724], [7.59, 0.715, 6.036], [7.102, 2.748, 11.294], [6.933, 6.406, 9.599], [8.616, 7.689, 7.268], [5.69, 3.46, 11.771], [0.414, 4.093, 14.084], [10.002, 9.181, 10.578], [2.608, 6.528, 8.399], [0.915, 3.334, 10.101], [9.007, 10.452, 5.819], [3.023, 3.358, 11.796], [4.364, 3.608, 14.144], [7.153, 10.4, 10.016], [3.195, 0.324, 11.271], [3.49, 7.952, 6.28], [6.156, 7.439, 10.562], [9.895, 8.162, 11.826], [8.688, 10.119, 10.438], [3.17, 3.191, 16.545], [8.546, 9.016, 5.067], [0.576, 4.14, 12.483], [6.987, 0.029, 8.419], [0.841, 7.789, 6.923], [8.214, 6.169, 5.297], [1.482, 3.083, 5.693], [4.642, 0.793, 14.874], [6.691, 7.466, 13.597], [6.249, 7.796, 5.986], [5.566, 3.624, 6.941], [3.225, 6.592, 11.757], [6.49, 7.025, 12.045], [2.062, 1.271, 8.95], [2.477, 4.132, 6.461], [10.492, 2.224, 7.636], [8.145, 2.453, 12.428], [2.714, 9.114, 9.265], [2.766, 7.86, 12.533], [4.342, 7.15, 10.446], [5.664, 2.043, 7.254], [4.088, 3.887, 6.313], [4.992, 8.235, 8.313], [2.258, 0.036, 10.043], [6.736, 4.058, 5.893], [4.168, 5.558, 12.59], [9.41, 3.754, 5.71], [4.239, 0.508, 20.829], [5.998, 0.127, 18.521], [2.827, 5.764, 21.314], [1.498, 0.621, 16.345], [4.133, 10.371, 17.476], [9.448, 2.266, 22.794], [9.45, 9.262, 22.795], [5.574, 5.826, 18.859], [1.712, 0.515, 21.029], [6.963, 4.016, 21.029], [1.39, 9.266, 22.841], [7.556, 4.676, 15.426], [10.743, 0.514, 22.421], [10.939, 2.307, 18.574], [1.432, 5.161, 14.794], [2.828, 9.264, 21.314], [5.615, 8.809, 19.123], [9.448, 5.766, 22.796], [10.728, 4.269, 16.912], [9.586, 4.042, 18.618], [8.244, 2.37, 19.238], [6.893, 2.769, 15.072], [8.079, 3.958, 17.259], [4.801, 7.591, 16.818], [4.282, 7.315, 18.761], [5.01, 2.504, 15.869], [9.491, 7.509, 20.836], [4.198, 9.262, 22.787], [9.491, 0.51, 20.838], [1.389, 2.266, 22.842], [2.244, 9.552, 17.17], [5.667, 2.184, 17.924], [10.557, 6.216, 16.092], [6.964, 0.517, 21.028], [4.238, 4.012, 20.831], [1.71, 4.014, 21.026], [5.491, 7.514, 22.416], [10.165, 6.192, 18.329], [8.079, 9.266, 21.322], [2.826, 2.266, 21.314], [9.207, 1.03, 16.775], [6.637, 2.265, 22.842], [2.598, 6.134, 19.188], [3.011, 8.998, 15.38], [10.247, 9.92, 13.682], [5.491, 0.514, 22.414], [10.743, 4.014, 22.42], [9.62, 0.613, 18.575], [5.505, 8.425, 14.089], [1.713, 7.514, 21.028], [6.964, 7.516, 21.031], [6.45, 4.056, 18.487], [5.491, 4.014, 22.415], [6.638, 5.764, 22.843], [8.018, 5.356, 19.275], [4.991, 9.499, 15.723], [0.668, 2.572, 14.639], [8.078, 2.266, 21.321], [4.196, 2.263, 22.784], [4.198, 5.766, 22.786], [1.391, 5.764, 22.84], [10.743, 7.514, 22.42], [2.727, 8.819, 19.105], [0.972, 7.484, 18.995], [4.24, 7.51, 20.829], [6.657, 9.934, 16.786], [8.038, 9.792, 19.099], [9.488, 4.013, 20.838], [8.078, 5.765, 21.323], [6.638, 9.267, 22.842], [1.333, 2.571, 16.662], [10.822, 9.404, 18.413], [8.762, 1.301, 14.463], [6.492, 6.062, 14.382], [1.499, 7.468, 16.974], [8.554, 6.408, 16.186], [2.287, 10.195, 13.41], [9.387, 4.464, 14.512], [7.598, 7.546, 18.091], [5.689, 4.544, 16.551], [3.881, 5.914, 15.279], [7.693, 3.809, 10.142]]}, "run_times": ["melt and quench of 2 cells with the learned potential PET-MAD, 64 runs (154 atoms): 1,925 to 4,629 s each on 4 vCPUs (AMD EPYC, Intel Xeon).", "r²SCAN relaxation, 128 runs (154 atoms): 229 to 1,231 s each on 16 vCPUs (AMD EPYC, Intel Xeon).", "HSE06 single point, 4 runs (154 atoms): 626 to 1,275 s each on 16 vCPUs (AMD EPYC)."]}